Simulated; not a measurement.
{"formula": "Ag2CoBr4", "space_group": "I-42m", "property": "relaxed structure and formation energy", "method": {"name": "r²SCAN+U+rVV10 (U = 2.3 eV on Co)", "program": "dft", "known_error": "On oxides and halides with a U in our tests, it missed measured formation enthalpies by 0.03 eV per atom and volumes by 2% on average. Its competing phases and elements may have used any of our builds. Put on one zero, their energies agreed within 0.13 meV per atom in nine of ten, but about one magnetic run in fifty ended in another state."}, "notes": ["The hull is built from a list of measured and predicted phases of these elements, in the same method. Most of those were relaxed by a learned potential and then loosely by DFT, which in a few left the potential's cell as it was.", "The energies of the metals with a U, and of O₂, F₂ and Cl₂, each have a shift that is fitted to measured formation enthalpies.", "The formation energy is relative to fcc Ag, Co's fitted energy and solid Br₂.", "Our list of phases has no other structure of this formula, so none was compared.", "Its gap is called direct or indirect in the zone of the magnetic cell, which is twice as large as the crystal's primitive cell and folds its bands.", "In our tests on five chlorides and bromides, the gap in r²SCAN with a U was up to 1.5 eV too narrow.", "r²SCAN+U+rVV10 can choose the wrong magnetic order, or give one to a crystal that really has none."], "caution": "Some of these results are doubtful; see the notes after them.", "values": {"formation_energy_eV_per_atom": -0.477, "energy_above_hull_meV_per_atom": 63, "band_gap_eV": 2.38, "gap_is_direct": true, "least_direct_gap_eV": 2.38, "density_g_per_cm3": 5.24, "volume_Å3_per_atom": 26.89, "magnetic_order": "antiferromagnetic", "kind_of_order_is_decided_in_this_method": true, "net_moment_μB_per_formula_unit": 0.0, "dimensions_of_bonding": 2, "is_polar": false, "nearest_neighbours_Å": {"Co–Br": 2.43, "Ag–Br": 2.75}, "neighbours": {"Ag": "4 Br at 2.75 Å [AgBr₄, with angles of 89, 115 and 126°]", "Co": "4 Br at 2.43 Å [CoBr₄ tetrahedron, angles 105 to 119°]", "Br": "1 Co at 2.43 Å and 2 Ag at 2.75 Å"}, "shortest_distances_of_other_pairs_Å": {"Ag–Co": 3.44, "Ag–Ag": 3.99}, "lowest_mixture_of_other_formulas": [{"formula": "AgBr", "space_group": "Fm-3m", "share_of_atoms": 0.571, "formation_energy_eV_per_atom": -0.436, "structure_is_from": "the Materials Project"}, {"formula": "CoBr2", "space_group": "P-3m1", "share_of_atoms": 0.429, "formation_energy_eV_per_atom": -0.679, "structure_is_from": "the Materials Project"}], "energy_above_that_mixture_meV_per_atom": 63}, "structure": {"cell": {"a": 6.871, "c": 7.975}, "sites": [["Ag", "4c", 0, 0.5, 0], ["Co", "2a", 0, 0, 0], ["Br", "8i", 0.2157, 0.2157, 0.1555]], "relaxed_in": "r²SCAN+U+rVV10 (U = 2.3 eV on Co)", "before_relaxation": {"source": "a calculated one from the Alexandria database", "space_group": "I-42m", "cell": {"a": 6.631, "c": 10.545}, "sites": [["Ag", "4c", 0, 0.5, 0], ["Co", "2a", 0, 0, 0], ["Br", "8i", 0.2132, 0.2132, 0.1305]]}}, "notes_on_the_results": {"notes": ["DFT reaches this structure both by itself and after a learned potential has taken the relaxation's first steps. No distortion of lower symmetry was looked for, except any that an order of spins or orbitals brings, so the crystal may be unstable against one.", "The crystal's relaxation moved far from the starting structure.", "Through its 4 Br, Ag shares edges with 2 Co, and corners with 4 Ag (Ag–Br–Ag 124°). Through its 4 Br, Co shares edges with 4 Ag.", "The strongest bonds, judged by their lengths, form layers, and the shortest contact between those is Ag–Br at 3.68 Å.", "Occupations of the d shells' natural orbitals, out of 1 for each spin, with U = 2.3 eV on Co: Co, majority 1.00 × 5 and minority 1.00, 0.99, 0.14, 0.11 × 2.", "The electrons with a U may settle in several states, and this is the lowest that a search found in this cell."]}, "run_times": {"relaxation_and_ground_state": ["The learned potential PET-OMat, first guess at the structure, which DFT may not use (7 atoms): 8 s on 4 vCPUs (AMD EPYC).", "r²SCAN+U+rVV10 single point, 15 runs (spin-polarised): from 11 s (7 atoms, 75 k-points, light settings) to 39 s (14 atoms, 64 k-points, light settings) on 4 vCPUs (Intel Xeon), summing to 4.7 min.", "r²SCAN+U+rVV10 single point (14 atoms, 64 k-points, spin-polarised, light settings): 24 s on 16 vCPUs (Intel Xeon).", "r²SCAN+U+rVV10 search for the lowest filling of the orbitals, 3 runs (spin-polarised, light settings): from 26 s (14 atoms, 8 k-points) to 33 s (7 atoms, 16 k-points) on 4 vCPUs (Intel Xeon), summing to 92 s.", "r²SCAN+U+rVV10 relaxation, 4 runs (7 atoms, spin-polarised): from 11 s (32 k-points, 2 steps) to 41 s (36 k-points, 11 steps) on 4 vCPUs (Intel Xeon), summing to 95 s.", "r²SCAN+U+rVV10 relaxation, 2 runs (spin-polarised, 2 steps): 15 s (14 atoms, 96 k-points) and 18 s (7 atoms, 192 k-points) on 16 vCPUs (Intel Xeon).", "r²SCAN+U+rVV10 single point (7 atoms, 75 k-points, light settings): 17 s on 4 vCPUs (Intel Xeon).", "r²SCAN+U+rVV10 single point with band energies, 2 runs (14 atoms, 96 k-points, spin-polarised): 26 s (bands at 8 k-points) and 44 s (bands at 42 k-points) on 16 vCPUs (Intel Xeon).", "Together these used 67 vCPU-minutes."]}}